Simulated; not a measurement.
{"formula": "LaIn2Bi3", "space_group": "Cmmm", "property": "optical response and colour of a metal", "method": {"name": "r²SCAN+rVV10", "program": "dft", "known_error": "In our tests on 21 metals, its reflectance near 633 nm missed the measured one by 4 percentage points in the median, but by 19 to 28 in copper, TiN and AuAl₂, and in an earlier test by 38 in VN."}, "notes": ["The spectrum is that of independent particles, without local fields or spin–orbit coupling. The free electrons' damping isn't calculated, but taken as 0.1 eV. The transitions between bands are smeared by 0.1 eV, and their lifetimes, which would smooth peaks and dips, are left out.", "A reflectance is a flat surface's at normal incidence, and the colour is that of its mirror reflection in daylight. They and ε are means over polarisations. The film is free-standing and has that mean ε, and the sunlight is AM1.5G. The sphere is far smaller than the wavelength, and a value for a range is a mean over photon energy.", "r²SCAN+rVV10 misplaces the f levels of La, so the transitions from or to them are unreliable.", "The lowest plasmon is taken as the first energy at which ε₁ rises through zero with an ε₂ under 2, or under 5 if that zero is sharp. The strongest peak of energy loss can lie far higher. Over 8 eV ε₁ often grazes zero, so the plasmon can be many eV wide, and another zero could have counted. Its energy hasn't been tested against measurement."], "values": {"unscreened_plasma_energy_of_free_electrons_eV": 3.32, "least_unscreened_plasma_energy_over_polarisations_eV": 2.75, "polarisation_of_plasmon_and_onset": "along a", "lowest_plasmon_eV": 11.61, "interband_onset_eV": null, "reflectance_percent": {"450 nm": 65, "550 nm": 66, "633 nm": 70, "650 nm": 70}, "permittivity_at_633_nm": {"ε1": -13, "ε2": 26}, "interband_ε2": {"0.5 eV": 125, "0.75 eV": 89, "1 eV": 67, "1.25 eV": 55, "1.5 eV": 39, "2 eV": 24, "3 eV": 15, "5 eV": 4.7}, "plasmonic_quality_−ε1/ε2_at_633_nm": 0.53, "colour_CIELAB": {"L*": 85, "a*": 1, "b*": 1, "C*": 2}, "sunlight_absorbed_by_an_opaque_piece_percent": 30, "daylight_through_a_10_nm_film_percent": 18, "width_of_hyperbolic_range_eV": 0.0, "absorption_of_a_small_sphere_in_water_um2_per_um3": {"400 to 700 nm": 12, "700 to 1350 nm": 2.7}, "mean_interband_ε2_from_800_to_2500_nm": 72}, "structure": {"cell": {"a": 4.874, "b": 15.152, "c": 9.851}, "sites": [["La", "4i", 0, 0.3522, 0], ["In", "2a", 0, 0, 0], ["In", "2d", 0, 0, 0.5], ["In", "4j", 0, 0.3303, 0.5], ["Bi", "4l", 0, 0.5, 0.2597], ["Bi", "8n", 0, 0.1677, 0.2448]], "relaxed_in": "r²SCAN+rVV10", "starting_structure": "a calculated one from the Alexandria database"}, "ground_state": {"method": "r²SCAN+rVV10", "program": "dft", "energy_above_hull_meV_per_atom": 130, "magnetic_order": "none"}, "notes_on_the_results": {"notes": ["The free electrons' plasma energy is 3.32 eV (3.7 along a, 3.4 along b and 2.8 along c). The plasmon is given for light polarised along a, where the crystal conducts best. With the transitions between bands, the lowest plasmon lies at 11.61 eV, where that polarisation's ε₁ rises through zero and ε₂, with the free electrons' part, is 0.64.", "For light polarised along a, the ε₂ of the transitions between bands is already over 1 at 0.3 eV, the lowest energy that is looked at, so no onset is given. A clear window, in which it stays under 1 just above the plasmon, is looked for only where the plasmon lies under 5 eV.", "At 633 nm, depending on the polarisation, it reflects 72% along a, 73% along b and 64% along c, a contrast of 8 points by the unrounded values.", "The absorption of a small sphere of it in water has no strong, clear peak between 0.5 and 5 eV, but rises to 87 μm² per μm³ by 5 eV. The sphere's plasmon needs ε₁ near −3.5 and a small ε₂.", "From 0.35 eV to 1.69 eV, ε₁ is negative for one polarisation and positive for another. But to count as hyperbolic it has to be larger in size than ε₂ in both, and no such range is 0.05 eV wide. Within that stretch it comes nearest at 0.71 eV, where ε is −33 + 106i along a, −26 + 126i along b and 16 + 59i along c."]}, "run_times": {"this_property": ["r²SCAN+rVV10 single point with independent-particle optics (12 atoms, 162 k-points, 205 bands, k·p interpolation between the k-points): 86 s on 16 vCPUs (Intel Xeon)."]}}